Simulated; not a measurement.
{"layers_of": "I", "formula": "I", "series": "Only the coverage changes.", "face": "θ-CuAl₂(001)", "about": "Part of a network of reactions for the thermal atomic layer deposition of CuAl2 on itself. The slab was cut from the crystal at rev-vdW-DF2's lattice (a = 6.044, c = 4.870 Å), and is 7.1 Å thick, with its lowest 55% of atoms held and Al outermost. In rev-vdW-DF2 it had the lowest surface energy of 29 endings of 9 low-index faces that aren't polar, each in its smallest cell, at chemical potentials midway between those of the film's equilibria with its two neighbouring solids. In rev-vdW-DF2's tests of this slab with Cl, CO and an adatom, a finer k-mesh than the energies' moved an energy of adsorption by up to 0.07 eV (5.8%), a wider cell (where the site was the same) by 0.02 eV (1.8%), and more held layers by 0.10 eV (8.0%), where the percentages are of those energies' mean size. The film is taken to be this form of the crystal, though it may grow in another, or be amorphous.", "method": "Plane-wave PAW DFT in our DFT code. rev-vdW-DF2 made the structures and vibrations, from starts that learned potentials proposed, and r²SCAN+rVV10, optB88-vdW and RPBE are single points on those structures. optB88-vdW is close kin to rev-vdW-DF2, so their agreement shows little. RPBE has no dispersion, so it binds large fragments too weakly, to the slab and to each other. A star marks what is adsorbed. Energies are electronic, with no zero-point energy unless they say so. PET-MAD ran with D3 dispersion. The slab is Al64Cu24, with its lowest 48 atoms held, in a cell of 1.46 nm² by 22.5 Å, with a dipole correction. Its k-mesh is 3×3 for structures and 3×3 for energies, which are extrapolated from a Gaussian smearing of 0.2 eV. Each energy had a search for lower electronic states. rev-vdW-DF2's also tested for a magnet, and the other methods have spin only where it found one. Each layer is the lowest that was found with every copy whole and touching the slab, and with no atom of the slab over about 1.8 Å from its site. It has to repeat with the cell, so an order that doesn't fit is missed. Copies may not come within bonding distance, of about 1.25 single bonds, except by metal, Si or B atoms, or as bare P. Nothing here tests a layer against breaking up, or against a compound of the film.", "known_errors": ["Against 9 binding energies of H, O and small molecules on Ru, Rh and Ir, derived from measurements, the mean absolute error was 0.33 eV (29% of the mean size) in rev-vdW-DF2, 0.49 (43%) in r²SCAN+rVV10, 0.33 (29%) in optB88-vdW and 0.29 (25%) in RPBE. In rev-vdW-DF2, all of them were too strong. RPBE's error is mostly that of NH₃ and two alkanes, which it binds too weakly or not at all. In rev-vdW-DF2, 7 differences between them of over 0.2 eV (0.61 on average) were 25% off, and 100% had the right sign. So rev-vdW-DF2 missed our pass mark (0.2 eV and 25%, with differences under 50% off and 85% right in sign). Trends between faces are barely tested. No measured case had a halogen, a precursor or a large ligand, or was on Mo or a compound.", "Against the 7 densest layers seen in vacuum on Ru and Rh, the mean absolute error was 0.10 of a layer (17% of the mean size) in rev-vdW-DF2, 0.14 (23%) in r²SCAN+rVV10, 0.10 (17%) in optB88-vdW and 0.08 (14%) in RPBE. Ours end where one more molecule binds by under 30 kT, partly at assumed temperatures, and Cl's and Br's were 56% and 31% too dense in rev-vdW-DF2, though slow sticking may limit the measured ones. Against 2 measured falls of binding with coverage on Ru, the mean absolute error was 0.18 eV (41% of the mean size) in rev-vdW-DF2, 0.15 (34%) in r²SCAN+rVV10, 0.18 (40%) in optB88-vdW and 0.07 (16%) in RPBE. So rev-vdW-DF2 met our pass mark (20% in the layers, and 0.2 eV and 50% in the falls). No measured case was of a large ligand, or on Mo or a compound.", "For 42 random fragments and faces, a search twice as long from another seed differed by 0.010 eV a copy on average over 216 counts (4% of their mean change with coverage), and 0.24 at worst, where no atom of the slab had moved by over 0.8 Å. Where one had, it was 0.037 eV a copy on average over 69 counts (11% of their mean change with coverage), and 0.23 at worst.", "In 54 random cases with no spin in the narrower cells, VASP's r²SCAN+rVV10 gave the changes in a copy's mean energy with coverage within 0.011 eV of this program's on average (2.4% of their mean size), and 0.05 eV at worst."], "search": "At each count the learned potential PET-MAD began 64 to 80 relaxations, of ordered and random arrangements and of changes to the lowest. Another learned potential also ranked the lowest, with short anneals. DFT relaxed up to 4 of each count, and a lower one may exist.", "reaction": "½ I2(g) → I*", "how_to_read": "A further copy's energy is the mean for those added since the row before. Structures have z from the clean slab's highest atom. Only the last listed copy vibrates, with everything else still, and it needn't be a typical one.", "clean_face_in_rev-vdW-DF2": {"sides_Å": [[12.09, 0.0], [0.0, 12.09]], "repeats_of_its_smallest_cell": 4, "work_function_eV": 4.06, "highest_atoms_Å": "Al 0.95 2.08 -2.29; Al 0.95 8.12 -2.29; Al 6.99 2.08 -2.29; Al 6.99 8.12 -2.29; Al 2.08 5.10 -2.29; Al 2.08 11.14 -2.29; Al 8.12 5.10 -2.29; Al 8.12 11.14 -2.29; Al 3.97 0.94 -2.29; Al 3.97 6.99 -2.29; Al 10.01 0.95 -2.29; Al 10.01 6.99 -2.29; Al 5.10 3.97 -2.29; Al 5.10 10.01 -2.29; Al 11.14 3.97 -2.29; Al 11.14 10.01 -2.29; Cu 3.02 3.02 -0.98; Cu 3.02 9.07 -0.98; Cu 9.07 3.02 -0.98; Cu 9.07 9.07 -0.98; Cu 0.00 0.00 -0.98; Cu 0.00 6.04 -0.98; Cu 6.05 0.00 -0.98; Cu 6.04 6.05 -0.98; Al 3.95 5.12 0.00; Al 3.95 11.16 0.00; Al 9.99 5.12 0.00; Al 9.99 11.16 0.00; Al 5.12 2.09 0.00; Al 5.12 8.14 0.00; Al 11.16 2.09 0.00; Al 11.16 8.14 0.00; Al 0.93 3.95 0.00; Al 0.92 9.99 0.00; Al 6.97 3.95 0.00; Al 6.97 9.99 0.00; Al 2.10 0.93 0.00; Al 2.10 6.97 0.00; Al 8.14 0.93 0.00; Al 8.14 6.97 0.00"}, "layers": [{"copies": 1, "per_nm²": 0.7, "each_further_copy_eV": {"rev-vdW-DF2": -1.72, "r²SCAN+rVV10": -1.77, "optB88-vdW": -1.78, "RPBE": -1.45, "range": "0.33 eV, 20% of their mean size (0.06 eV without RPBE)", "signs": "agree"}, "in_rev-vdW-DF2": {"copies_by_their_bonds": {"I to 1 Al": 1}, "bonds_to_the_slab_Å": {"I–Al": "2.62"}, "mean_bader_charge_e": -0.72, "work_function_eV": 4.47, "largest_move_of_a_slab_atom_Å": 0.38, "the_last_copy's_wavenumbers_cm-1": "17 22 116", "structure_Å": "I 1.51 10.58 2.86"}}, {"copies": 2, "per_nm²": 1.4, "each_further_copy_eV": {"rev-vdW-DF2": -1.77, "r²SCAN+rVV10": -1.98, "optB88-vdW": -1.78, "RPBE": -1.41, "range": "0.57 eV, 33% of their mean size (0.21 eV without RPBE)", "signs": "agree"}, "mean_of_all_copies_eV": {"rev-vdW-DF2": -1.74, "r²SCAN+rVV10": -1.88, "optB88-vdW": -1.78, "RPBE": -1.43}, "in_rev-vdW-DF2": {"copies_by_their_bonds": {"I to 2 Al": 1, "I to 1 Al": 1}, "bonds_to_the_slab_Å": {"I–Al": "2.63 to 2.79"}, "to_the_nearest_other_copy_Å": "6.20", "mean_bader_charge_e": -0.72, "work_function_eV": 4.43, "largest_move_of_a_slab_atom_Å": 0.41, "the_last_copy_is_bonded": "I to 1 Al", "the_last_copy's_wavenumbers_cm-1": "17 23 114", "structure_Å": "I 3.07 -0.04 2.27; I 7.44 7.68 2.83"}}, {"copies": 4, "per_nm²": 2.7, "each_further_copy_eV": {"rev-vdW-DF2": -1.73, "r²SCAN+rVV10": -1.87, "optB88-vdW": -1.77, "RPBE": -1.37, "range": "0.50 eV, 30% of their mean size (0.14 eV without RPBE)", "signs": "agree"}, "mean_of_all_copies_eV": {"rev-vdW-DF2": -1.74, "r²SCAN+rVV10": -1.87, "optB88-vdW": -1.77, "RPBE": -1.4}, "in_rev-vdW-DF2": {"copies_by_their_bonds": {"I to 2 Al": 3, "I to 1 Al": 1}, "bonds_to_the_slab_Å": {"I–Al": "2.63 to 2.96"}, "to_the_nearest_other_copy_Å": "4.77 to 5.26", "mean_bader_charge_e": -0.71, "work_function_eV": 4.51, "largest_move_of_a_slab_atom_Å": 0.54, "the_last_copy_is_bonded": "I to 1 Al", "the_last_copy's_wavenumbers_cm-1": "19 26 115", "structure_Å": "I 3.03 -0.09 2.24; I 9.11 -0.09 2.24; I 0.50 7.42 2.65; I 7.38 7.60 2.84"}}, {"copies": 6, "per_nm²": 4.1, "each_further_copy_eV": {"rev-vdW-DF2": -1.71, "r²SCAN+rVV10": -1.86, "optB88-vdW": -1.76, "RPBE": -1.3, "range": "0.56 eV, 34% of their mean size (0.15 eV without RPBE)", "signs": "agree"}, "mean_of_all_copies_eV": {"rev-vdW-DF2": -1.73, "r²SCAN+rVV10": -1.87, "optB88-vdW": -1.77, "RPBE": -1.37}, "in_rev-vdW-DF2": {"copies_by_their_bonds": {"I to 2 Al": 4, "I to 1 Al": 2}, "bonds_to_the_slab_Å": {"I–Al": "2.60 to 2.97"}, "to_the_nearest_other_copy_Å": "4.45 to 4.52", "mean_bader_charge_e": -0.7, "work_function_eV": 4.7, "largest_move_of_a_slab_atom_Å": 0.62, "the_last_copy_is_bonded": "I to 2 Al", "the_last_copy's_wavenumbers_cm-1": "34 57 108", "structure_Å": "I 12.05 3.07 2.22; I 1.63 7.45 2.93; I 10.46 10.58 2.90; I 6.63 7.49 2.65; I 3.02 11.85 2.26; I 6.08 3.09 2.23"}}, {"copies": 7, "per_nm²": 4.8, "each_further_copy_eV": {"rev-vdW-DF2": -1.63, "r²SCAN+rVV10": -1.85, "optB88-vdW": -1.63, "RPBE": -1.03, "range": "0.82 eV, 53% of their mean size (0.22 eV without RPBE)", "signs": "agree"}, "mean_of_all_copies_eV": {"rev-vdW-DF2": -1.71, "r²SCAN+rVV10": -1.86, "optB88-vdW": -1.75, "RPBE": -1.32}, "in_rev-vdW-DF2": {"copies_by_their_bonds": {"I to 2 Al": 5, "I to 1 Al": 2}, "bonds_to_the_slab_Å": {"I–Al": "2.60 to 2.81"}, "to_the_nearest_other_copy_Å": "3.95 to 4.51", "mean_bader_charge_e": -0.7, "work_function_eV": 4.54, "largest_move_of_a_slab_atom_Å": 0.58, "the_last_copy_is_bonded": "I to 2 Al", "the_last_copy's_wavenumbers_cm-1": "39 57 106", "structure_Å": "I 4.41 -2.77 2.63; I 4.48 1.20 2.84; I 0.14 9.07 2.22; I 4.69 5.14 2.91; I 8.90 -0.01 2.24; I 0.17 3.04 2.24; I 8.91 6.07 2.23"}}, {"copies": 8, "per_nm²": 5.5, "each_further_copy_eV": {"rev-vdW-DF2": -1.53, "r²SCAN+rVV10": -1.59, "optB88-vdW": -1.55, "RPBE": -0.89, "range": "0.70 eV, 50% of their mean size (0.06 eV without RPBE)", "signs": "agree"}, "mean_of_all_copies_eV": {"rev-vdW-DF2": -1.69, "r²SCAN+rVV10": -1.83, "optB88-vdW": -1.72, "RPBE": -1.26}, "in_rev-vdW-DF2": {"copies_by_their_bonds": {"I to 2 Al": 8}, "bonds_to_the_slab_Å": {"I–Al": "2.68 to 3.16"}, "to_the_nearest_other_copy_Å": "4.03 to 4.15", "mean_bader_charge_e": -0.68, "work_function_eV": 4.56, "largest_move_of_a_slab_atom_Å": 0.57, "the_last_copy's_wavenumbers_cm-1": "43 53 108", "structure_Å": "I 10.41 3.74 2.68; I 6.21 3.07 2.21; I 2.98 0.17 2.21; I 9.77 7.72 2.67; I 5.87 9.02 2.21; I 9.11 11.92 2.21; I 1.67 8.36 2.68; I 2.31 4.38 2.68"}}, {"copies": 9, "per_nm²": 6.2, "each_further_copy_eV": {"rev-vdW-DF2": -1.28, "r²SCAN+rVV10": -0.86, "optB88-vdW": -1.43, "RPBE": -0.74, "range": "0.69 eV, 64% of their mean size (0.57 eV without RPBE)", "signs": "agree"}, "mean_of_all_copies_eV": {"rev-vdW-DF2": -1.64, "r²SCAN+rVV10": -1.72, "optB88-vdW": -1.69, "RPBE": -1.21}, "in_rev-vdW-DF2": {"copies_by_their_bonds": {"I to 1 Al": 5, "I to 2 Al": 4}, "bonds_to_the_slab_Å": {"I–Al": "2.63 to 2.83"}, "to_the_nearest_other_copy_Å": "3.99 to 4.18", "mean_bader_charge_e": -0.66, "work_function_eV": 4.96, "largest_move_of_a_slab_atom_Å": 0.59, "the_last_copy_is_bonded": "I to 1 Al", "the_last_copy's_wavenumbers_cm-1": "43 47 113", "structure_Å": "I 2.08 10.23 2.78; I 6.27 1.23 2.57; I 10.30 9.30 2.57; I 3.12 6.14 2.13; I 10.30 1.24 2.72; I 2.12 2.15 2.74; I 11.21 5.15 2.75; I 6.14 9.16 2.14; I 7.21 5.10 2.78"}}, {"copies": 10, "per_nm²": 6.8, "each_further_copy_eV": {"rev-vdW-DF2": -0.32, "r²SCAN+rVV10": -0.48, "optB88-vdW": -0.32, "RPBE": 0.43, "range": "0.91 eV, 235% of their mean size (0.16 eV without RPBE)", "signs": "differ, but only by RPBE's"}, "mean_of_all_copies_eV": {"rev-vdW-DF2": -1.51, "r²SCAN+rVV10": -1.6, "optB88-vdW": -1.55, "RPBE": -1.04}, "in_rev-vdW-DF2": {"copies_by_their_bonds": {"I to 1 Al": 5, "I to 2 Al": 3, "I to 3 Al": 2}, "bonds_to_the_slab_Å": {"I–Al": "2.57 to 2.95"}, "to_the_nearest_other_copy_Å": "3.56 to 3.93", "mean_bader_charge_e": -0.66, "work_function_eV": 4.96, "largest_move_of_a_slab_atom_Å": 0.73, "the_last_copy_is_bonded": "I to 1 Al", "the_last_copy's_wavenumbers_cm-1": "63 69 103", "structure_Å": "I 5.88 3.74 2.07; I 5.41 9.74 2.07; I 11.15 1.37 2.93; I 10.19 9.61 2.51; I 2.94 1.67 2.69; I 7.50 6.95 2.91; I 11.10 5.29 2.74; I 1.79 10.08 2.89; I 2.90 6.20 2.14; I 7.44 12.74 2.91"}}, {"copies": 11, "per_nm²": 7.5, "mean_of_all_copies_eV": {"rev-vdW-DF2": -1.41, "r²SCAN+rVV10": -1.5, "optB88-vdW": -1.46, "RPBE": -0.91}, "in_rev-vdW-DF2": {"copies_by_their_bonds": {"I to 2 Al": 4, "I to 1 Al": 4, "I to 3 Al": 3}, "bonds_to_the_slab_Å": {"I–Al": "2.61 to 3.13"}, "to_the_nearest_other_copy_Å": "3.53 to 3.71", "mean_bader_charge_e": -0.64, "work_function_eV": 4.92, "largest_move_of_a_slab_atom_Å": 1.6, "the_last_copy_is_bonded": "I to 3 Al", "the_last_copy's_wavenumbers_cm-1": "80 95 118", "structure_Å": "I 9.68 4.34 2.95; I 11.37 8.09 2.23; I 5.94 4.13 1.95; I 3.41 6.94 1.98; I 7.54 1.07 2.90; I 1.92 10.26 3.15; I 11.17 0.59 2.55; I 1.31 4.28 2.97; I 3.58 1.44 2.55; I 7.60 7.57 3.19; I 5.43 10.25 2.27"}}, {"copies": 12, "per_nm²": 8.2, "mean_of_all_copies_eV": {"rev-vdW-DF2": -1.35, "r²SCAN+rVV10": -1.42, "optB88-vdW": -1.39, "RPBE": -0.83}, "in_rev-vdW-DF2": {"copies_by_their_bonds": {"I to 1 Al": 5, "I to 2 Al": 5, "I to 3 Al": 2}, "bonds_to_the_slab_Å": {"I–Al": "2.60 to 3.22"}, "to_the_nearest_other_copy_Å": "3.48 to 3.72", "mean_bader_charge_e": -0.63, "work_function_eV": 5.02, "largest_move_of_a_slab_atom_Å": 1.63, "the_last_copy_is_bonded": "I to 2 Al", "the_last_copy's_wavenumbers_cm-1": "77 86 108", "structure_Å": "I 7.50 7.46 3.21; I 3.86 7.42 2.37; I 9.94 4.68 2.84; I 1.66 4.71 3.12; I 5.65 10.63 2.44; I 12.05 1.51 2.47; I 12.00 7.93 1.83; I 9.84 10.46 2.82; I 1.86 10.52 3.15; I 5.99 4.24 1.78; I 7.88 1.51 2.88; I 3.80 1.65 2.66"}}], "denser_layers": "With 13 copies PET-MAD's relaxations left no such layer: two copies came within bonding distance (29 starts); a copy rose out of contact with the slab (2 starts); one of the slab's atoms left its site (1 start). DFT didn't try that count. So the last row is where the search ended, and a real layer may saturate before or after it.", "whether_the_methods_agree_on_further_copies": {"margin_eV": 0.05, "on_each_member's_sign": {"agree": 7, "disagree": 1}, "on_each_pair's_order": {"agree": 19, "disagree": 3, "too_close_to_tell": 6}}, "doubts": ["Some of these results are doubtful; see the notes after them."], "notes_on_the_results": {"doubts": ["With 11, 12 in the cell, atoms of the slab move by up to 1.6 Å, which the listed structures don't show. So those energies include a lifting of atoms or a rebuilding of the face, which wasn't searched for itself. They can lie several eV a cell above the lowest, so no further copy's energy is listed between such a row and the next."]}, "run_times": ["a search for a fragment's layers with the learned potential PET-MAD (104 atoms): 2,103 s on 16 vCPUs (AMD EPYC).", "anneals by molecular dynamics, and relaxations with a learned potential, and not DFT, 10 runs (89 to 100 atoms): 92 to 159 s each on one shared H100.", "relaxations with a learned potential, and not DFT, 10 runs (89 to 100 atoms): 1 to 2 s each on one shared H100.", "rev-vdW-DF2 relaxation of a slab in our DFT code, 41 runs (88 to 100 atoms): 45 to 297 s each on 16 vCPUs (AMD EPYC, Intel Xeon).", "rev-vdW-DF2 single point on a slab in our DFT code, with a search for lower electronic states, 12 runs (88 to 100 atoms): 23 to 394 s each on 16 vCPUs (AMD EPYC).", "r²SCAN+rVV10 single point on a slab in our DFT code, with a search for lower electronic states, 11 runs (88 to 100 atoms): 96 to 248 s each on 16 vCPUs (AMD EPYC, Intel Xeon).", "optB88-vdW single point on a slab in our DFT code, with a search for lower electronic states, 11 runs (88 to 100 atoms): 29 to 104 s each on 16 vCPUs (AMD EPYC, Intel Xeon).", "RPBE single point on a slab in our DFT code, with a search for lower electronic states, 11 runs (88 to 100 atoms): 28 to 57 s each on 16 vCPUs (AMD EPYC).", "rev-vdW-DF2 force constants of an adsorbate by finite differences in our DFT code, 10 runs (89 to 100 atoms): 166 to 238 s each on 16 vCPUs (AMD EPYC)."]}